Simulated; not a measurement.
{"formula": "Zr2Pt2InSb", "space_group": "I-42d", "property": "dielectric response", "method": {"name": "r²SCAN perturbation theory, at 0 K", "program": "dft"}, "notes": ["In our tests on crystals that have gaps under 1.5 eV and no Pb or Bi, the electronic permittivity was up to 40% off.", "The indices and the reflectance, at normal incidence, hold well below the gap and above the vibrations, and the polarisability is by Clausius and Mossotti's relation. A single permittivity is a mean over directions, and the single index and the reflectance follow from the mean electronic permittivity. The principal indices are listed lowest first, and the birefringence is their spread.", "Tensors have x along a and y in the plane of a and b, and a Born tensor is that of the atom at its site's listed position, with a row for each direction of the field.", "The listed frequencies are harmonic, at Γ and transverse, with each degenerate set given once. Stability away from Γ wasn't calculated.", "The static permittivity is for a cell that keeps its shape, so it leaves out any part from a piezoelectric strain.", "The values leave out spin–orbit coupling.", "The remaining notes are on the crystal's structure and ground state.", "In an intermetallic compound, boride, carbide or silicide of a transition metal, the gap in r²SCAN can be too wide as well as too narrow.", "With spin–orbit coupling a gap in r²SCAN is usually too narrow, so it needn't be nearer the real one than the gap without."], "caution": "Some of these results are doubtful; see the notes after them.", "structure": {"cell": {"a": 6.374, "c": 12.792}, "sites": [["Zr", "8c", 0, 0, 0.2454], ["Pt", "8d", 0.2548, 0.25, 0.125], ["In", "4a", 0, 0, 0], ["Sb", "4b", 0, 0, 0.5]], "relaxed_in": "r²SCAN", "starting_structure": "a calculated one from the Open Quantum Materials Database"}, "values": {"static_permittivity": 20.5, "electronic_permittivity": 16.3, "ionic_permittivity": 4.12, "refractive_index": 4.04, "principal_refractive_indices": [4.04, 4.04, 4.047], "birefringence": 0.007, "reflectance_below_the_gap": 0.364, "electronic_polarisability_Å3_per_formula_unit": 25.9, "static_permittivity_tensor": [[20.5, 0, 0], [0, 20.5, 0], [0, 0, 20.4]], "electronic_permittivity_tensor": [[16.3, 0, 0], [0, 16.3, 0], [0, 0, 16.4]], "born_charges_e": [{"site": "Zr", "mean": 2.62, "tensor": [[2.85, 0.38, 0], [0.43, 2.43, 0], [0, 0, 2.58]]}, {"site": "Pt", "mean": -3.88, "tensor": [[-3.93, 0, 0], [0, -3.87, -0.13], [0, -0.47, -3.85]]}, {"site": "In", "mean": 1.27, "tensor": [[1.3, 0.11, 0], [-0.11, 1.3, 0], [0, 0, 1.2]]}, {"site": "Sb", "mean": 1.26, "tensor": [[1.22, -0.2, 0], [0.2, 1.22, 0], [0, 0, 1.33]]}], "infrared_active_frequencies_cm-1": [96, 98, 108, 113, 126, 134, 162, 162, 167, 187, 189, 207, 211, 223], "permittivity_that_each_adds": [0.0, 0.0, 0.0, 0.01, 0.01, 0.01, 0.54, 1.35, 0.15, 1.4, 0.65, 0.0, 0.0, 0.02], "other_optical_frequencies_cm-1": [109, 114, 117, 117, 137, 167, 190, 190, 219], "highest_polar_longitudinal_frequency_cm-1": 223}, "ground_state": {"method": "r²SCAN", "program": "dft", "energy_above_hull_meV_per_atom": 0, "magnetic_order": "none"}, "notes_on_the_results": {"notes": ["The k-mesh may be coarse for the vibrations. It wasn't refined further, since a small error in their forces would change the static permittivity by under 4%.", "The least direct gap is only 1.09 eV in r²SCAN, whose gaps are usually too narrow, so the electronic permittivity and the figures that grow with it may be too large. In our tests r²SCAN's ε∞ was 7% above measurement in GaAs, but 29% in Cu₂O, whose band edge has d states.", "Of the 4.12 that the ions add to the mean permittivity, 1.40 comes from the vibration at 187 cm⁻¹ (kinetic energy 77% Zr and 14% Pt), 1.35 from that at 162 cm⁻¹ (38% Pt, 31% Sb and 30% In) and 0.65 from that at 189 cm⁻¹ (74% Zr, 14% Pt and 11% In). The lowest vibration that adds 0.1 or more is at 162 cm⁻¹ (46% Sb, 35% Pt and 19% In), and adds 0.54. The polar vibrations' mean frequency, weighted by what each adds and taken over inverse squares, is 174 cm⁻¹.", "The lowest optical vibration's kinetic energy is 79% Pt and 15% Sb, and the highest one's 70% Zr, 20% Sb and 10% In."], "on_the_method": {"known_error": "In our tests against measurements, in r²SCAN, electronic permittivities over 5, in transition metals' compounds, were typically 16% too high (12 crystals), and static ones from 20 to 40 were 16% off (20, mostly measured at room temperature)."}}, "run_times": {"this_property": ["r²SCAN DFPT Γ-point phonons, permittivity and Born charges with their ground state (12 atoms, 5×5×5 k-mesh, further k-points of its own for the field's response): 74 s on 16 vCPUs (AMD EPYC)."]}}